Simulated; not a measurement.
{"formula": "Mg2NiCr3S8", "space_group": "R-3m", "property": "band gap", "method": {"name": "HSE06, without phonons or spin–orbit coupling", "program": "dft", "known_error": "In our tests HSE06 and r²SCAN disagreed on which magnets are half-metals, as on Co₂MnSi and Co₂FeSi, and we have no test of one spin's gap against measurement."}, "notes": ["HSE06 exaggerates a metal's splitting of the spins, and can make a half-metal of one that really has no such gap, or no moments.", "The calculation keeps the crystal's symmetry, so it could miss a gap that needs orbitals or charges to order, or atoms to pair.", "The remaining notes are on the crystal's structure and ground state.", "Without a U, r²SCAN can turn an insulating sulfide or selenide with moments into a metal, as r²SCAN did GaV₄S₈ in our tests, though most such metals had no gap in HSE06 either.", "r²SCAN can give a metal moments that are too large, or that the real one lacks, and can choose the wrong order."], "values": {"band_gap_eV": 0.0, "gap_of_one_spin_eV": 2.38}, "structure": {"cell": {"a": 7.156, "c": 17.491}, "sites": [["Mg", "6c", 0, 0, 0.3753], ["Ni", "3a", 0, 0, 0], ["Cr", "9d", 0.5, 0, 0.5], ["S", "6c", 0, 0, 0.2378], ["S", "18h", 0.1476, 0.8524, 0.0861]], "relaxed_in": "r²SCAN", "starting_structure": "a calculated one from the Materials Project"}, "ground_state": {"method": "r²SCAN", "program": "dft", "energy_above_hull_meV_per_atom": 51, "band_gap_eV": 0.0, "magnetic_order": "ferrimagnetic"}, "notes_on_the_results": {"notes": ["The valence and conduction bands overlap, by at least 0.37 eV.", "It is a half-metal in HSE06: the majority spin has a gap of 2.38 eV, with the Fermi level about 0.5 eV above the gap's lower edge.", "In r²SCAN it is a half-metal too."]}, "run_times": {"this_property": ["HSE06 single point with band energies, 2 runs (14 atoms, 4×4×4 k-mesh, bands at 4 k-points, spin-polarised): 3.2 to 3.7 min each on 16 vCPUs (AMD EPYC).", "PBEsol+U single point, 6 runs (14 atoms, 2×2×2 k-mesh, spin-polarised): 7 to 13 s each on 4 vCPUs (AMD EPYC), summing to 62 s.", "PBEsol+U search for the lowest filling of the orbitals (14 atoms, 2×2×2 k-mesh, spin-polarised, light settings): 13 s on 4 vCPUs (AMD EPYC).", "Together these used 1.9 vCPU-hours."]}}